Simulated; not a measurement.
{"formula": "LaN", "space_group": "Fm-3m", "property": "sound speeds, the Debye temperature, and rough estimates of the thermal conductivity", "method": {"name": "Christoffel's equation for sound, starting from the crystal as relaxed in r²SCAN+rVV10", "program": "dft", "run_in": "r²SCAN+rVV10", "by_quantity": ["Debye temperature, longitudinal speed of sound, transverse speed of sound: r²SCAN+rVV10, from the elastic constants"], "in_general": "The elastic constants, from strained cells in the ground state's own method, give the speeds and the Debye temperature. Cahill's model gives the conductivity of a glass, and Slack's formula a rough one for the crystal, with no scattering calculated and the anharmonicity guessed from Poisson's ratio. In our test on 51 measured crystals, with r²SCAN's elastic constants, Slack's was typically off by a factor of 2.6, either way. The ground state's own program gives the stresses. Our own scripts fit the elastic constants to them, and apply the published formulas."}, "structure": {"cell": {"a": 5.29}, "sites": [["La", "4a", 0, 0, 0], ["N", "4b", 0.5, 0.5, 0.5]], "relaxed_in": "r²SCAN+rVV10", "starting_structure": "a measured one from the Crystallography Open Database"}, "values": {"longitudinal_sound_speed_of_a_polycrystal_in_km/s": 5.82, "shear_sound_speed_of_a_polycrystal_in_km/s": 3.27, "Debye_mean_of_the_sound_speeds_in_km/s": 3.64, "highest_sound_speed_in_any_direction_in_km/s": 5.83, "lowest_sound_speed_in_any_direction_in_km/s": 3.27, "acoustic_impedance_of_a_polycrystal_in_MRayl": 40.0, "Debye_temperature_from_the_elastic_constants_in_K": 410, "least_lattice_thermal_conductivity_at_300_K_by_Cahill's_model_in_W/(m_K)": 0.87, "lattice_thermal_conductivity_at_300_K_by_Slack's_formula_in_W/(m_K)": 36.4}, "notes_on_the_results": {"notes": ["Sound, from the elastic constants by the DFT code's r²SCAN+rVV10: in a polycrystal 5.82 km/s lengthwise and 3.27 in shear, from a bulk modulus of 135 GPa, a shear modulus of 73.5 GPa and a density of 6.86 g/cm³. Its acoustic impedance is 40.0 MRayl.", "The three waves' speeds in km/s are 5.83, 3.27 and 3.27 along a. Over all directions they range from 3.27 to 5.83.", "Debye temperature: 410 K, from a mean speed of 3.64 km/s, which is over the single crystal's directions and weights the slowest waves most.", "Cahill's model gives 0.87 W/(m K) at 300 K for the conductivity that its lattice would have as a glass, which is roughly the least that it could have.", "Slack's formula gives 36 W/(m K) at 300 K, for 2 atoms in the primitive cell and a Grüneisen parameter of 1.60, which is only guessed from Poisson's ratio, 0.27. No scattering of phonons was calculated."]}, "run_times": {"this_calculation": ["r²SCAN+rVV10 relaxation in a fixed cell for the elastic constants, 2 runs (2 atoms, 22×22×22 k-mesh, 1 step): 6 s each on 16 vCPUs (AMD EPYC)."]}}